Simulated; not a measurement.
{"material": "amorphous Ni₅₀B₃₈W₁₂", "nominal_atomic_percent": {"B": 38.0, "Ni": 50.0, "W": 12.0}, "how_its_cells_were_made": "The learned potential PET-MAD-S 1.6 cooled 6 melts of about 100 atoms (starting temperature 3400 to 3800 K) at 93 to 100 K/ps, with its pressure corrected to DFT's, to 45% of their starting temperature, and then to 300 K in a few ps. VASP, in r²SCAN at one k-point, without spin, then relaxed each glass's atoms and volume at 0 K. So fast a quench leaves more disorder than a real glass has, and the composition may really crystallise or unmix.", "cell": "Number 2 of 6. One cell's values scatter about the glass's.", "atoms_in_the_cell": {"B": 38, "Ni": 50, "W": 12}, "structure": {"method": "A learned potential's quench, relaxed in r²SCAN by VASP.", "cubic_cell_side_angstrom": 9.794, "positions_angstrom": {"B": [[1.89, 7.13, 6.01], [1.9, 9.1, 3.29], [4.54, 9.11, 4.55], [4.73, 6.15, 3.05], [9.58, 0.04, 4.52], [7.6, 9.05, 2.92], [0.13, 6.62, 5.66], [4.69, 1.32, 1.95], [7.92, 4.24, 4.66], [8.15, 5.57, 8.02], [1.33, 1.8, 1.1], [6.06, 8.8, 2.02], [5.67, 6.53, 5.98], [5.88, 3.03, 6.73], [2.92, 9.15, 9.27], [6.62, 9.55, 7.16], [2.03, 3.61, 3.43], [7.29, 6.83, 9.09], [8.42, 4.83, 1.57], [3.83, 0.36, 6.3], [7.75, 6.36, 1.13], [1.65, 7.75, 2.13], [8.05, 7.19, 2.74], [5.45, 5.48, 4.6], [0.3, 8.48, 0.67], [4.94, 4.06, 0.45], [4.65, 4.97, 1.8], [1.5, 5.38, 0.26], [3.12, 5.98, 6.9], [6.95, 1.8, 4.4], [4.15, 7.75, 9.27], [2.09, 2.56, 7.98], [8.4, 1.63, 8.96], [4.59, 2.23, 3.59], [6.47, 2.97, 9.61], [0.98, 0.93, 5.43], [8.33, 3.72, 2.89], [2.68, 4.18, 7.28]], "Ni": [[6.71, 4.9, 6.48], [6.52, 1.56, 8.05], [6.92, 4.94, 0.05], [1.28, 7.3, 4.06], [4.43, 0.11, 8.17], [3.0, 2.55, 2.0], [0.45, 2.54, 9.19], [9.28, 7.37, 8.95], [8.21, 9.5, 8.42], [0.97, 9.31, 8.78], [9.42, 0.64, 0.7], [3.51, 0.55, 3.37], [2.58, 1.31, 9.42], [7.74, 0.11, 5.45], [1.97, 9.63, 1.35], [0.82, 3.26, 6.76], [8.27, 2.87, 0.76], [7.97, 8.34, 0.96], [9.79, 3.26, 4.34], [5.15, 8.51, 6.33], [2.56, 3.76, 9.43], [5.58, 1.18, 5.81], [3.74, 6.74, 5.04], [7.82, 2.63, 5.92], [3.63, 7.97, 2.88], [5.93, 3.47, 4.72], [4.69, 2.09, 0.08], [2.07, 0.79, 7.07], [9.25, 5.6, 3.81], [5.94, 0.42, 3.43], [5.25, 4.05, 8.34], [2.6, 9.04, 5.21], [5.0, 6.48, 7.85], [1.98, 7.38, 0.14], [4.02, 4.27, 3.63], [3.72, 5.69, 0.02], [4.45, 9.38, 0.83], [8.03, 3.49, 8.13], [3.97, 2.33, 7.33], [6.13, 8.43, 8.83], [4.31, 4.55, 6.14], [2.84, 7.93, 7.63], [9.76, 6.6, 1.56], [8.66, 7.9, 4.53], [9.37, 1.33, 7.17], [1.2, 1.26, 3.36], [9.72, 8.94, 2.63], [9.03, 4.96, 6.22], [9.39, 4.91, 9.55], [6.94, 5.34, 2.98]], "W": [[0.61, 3.79, 1.82], [6.14, 7.59, 4.06], [5.59, 6.97, 1.13], [6.09, 3.02, 2.15], [1.77, 4.97, 5.17], [2.41, 5.65, 2.31], [8.45, 1.41, 2.96], [7.59, 7.42, 6.83], [6.78, 0.77, 0.83], [1.12, 5.84, 7.79], [0.27, 8.73, 6.48], [2.84, 2.39, 5.1]]}}, "density": {"method": "The volume that VASP's r²SCAN gave after the learned potential's quench.", "known_error": "Against 31 measured amorphous metals it was 3% high on average, and its root-mean-square error in a change was 9%.", "g_per_cm3": 9.81}, "resistivity": {"method": "Calculated by the Kubo–Greenwood formula, in r²SCAN without spin, by our plane-wave PAW DFT code, at 500 eV on a shifted 3×3×3 mesh. The formula's delta function is broadened to a half-width of 0.1 eV at 1/e of its height. The conductivity is averaged over the axes. The structure is VASP's relaxed one, with no thermal motion, so the temperature enters only by the Fermi function. Spin–orbit coupling, localisation beyond the cell, and a real sample's impurities, voids and surfaces are left out.", "known_error": "It narrowly missed our bar on 93 measured amorphous metals with under 40% of Mn, Fe and Co. It was about 10% low on average, and the root-mean-square error of the logarithm was 26% (32% among films), against 53% for one constant. By a split made afterwards, the 71 that are based on transition metals give 21% against 28%, with 83% of clearly different pairs in the right order, where our bar is 85%. All ten that measure over 300 µΩ cm came out at 0.4 to 0.7 of that. Only one of the 93 held nitrogen, and none was a boride or phosphide of an early transition metal.", "at_300_k_microohm_cm": 162.0, "at_other_broadenings_microohm_cm": {"0.05 eV": 180.0, "0.2 eV": 163.0, "0.4 eV": 166.0}, "notes_on_the_results": {"cautions": ["Among the checked alloys that were calculated at 100 to 200 µΩ cm, one constant did as well as this method (22%), so a small difference from another such alloy may not be real."]}}, "density_of_states": {"method": "Our sums over the same levels, in r²SCAN without spin, by our plane-wave PAW DFT code, each broadened by exp(−x²/s²) with s = 0.15 eV, and counting both spins.", "known_error": "It wasn't checked against measurements. A measured Sommerfeld coefficient is larger than the bare one, by the electrons' coupling to vibrations and spins.", "at_the_fermi_level_per_ev_and_atom": 0.5}, "run_times": ["r²SCAN ground state and Kubo–Greenwood sums in our DFT code (100 atoms): 99 s on 16 vCPUs (AMD EPYC)."]}